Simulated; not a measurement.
{"formula": "BaCa2SbP", "space_group": "P4mm", "property": "effective masses", "method": {"name": "r²SCAN+rVV10 without spin–orbit coupling or phonons, as the bare bands' conductivity masses, averaged over each edge's carriers at 300 K", "program": "The DFT code and BoltzTraP2 26.3.1", "known_error": "In our tests against HSE06 with spin–orbit coupling, r²SCAN's mean masses were 8% off for the electrons of 12 semiconductors and 13% off for the holes of nine, which were mostly too light."}, "notes": ["A carrier's mass is the harmonic mean over directions.", "The distance to the next band is the least at one k-point, among the states within 0.1 eV of the edge.", "Spin–orbit coupling on its heavy atoms can change the masses markedly.", "The remaining notes are on the crystal's structure and ground state.", "The gap in r²SCAN+rVV10 is typically 20 to 30% too narrow, by our tests."], "caution": "Some of these results are doubtful; see the notes after them.", "structure": {"cell": {"a": 5.225, "c": 6.904}, "sites": [["Ba", "1a", 0, 0, 0], ["Ca", "2c", 0.5, 0, 0.4336], ["Sb", "1b", 0.5, 0.5, 0.1533], ["P", "1a", 0, 0, 0.5569]], "relaxed_in": "r²SCAN+rVV10", "starting_structure": "a calculated one from the Alexandria database"}, "values": {"electron_mass_mₑ": 0.53, "electron_masses_by_direction_mₑ": {"in the ab plane": 0.4, "along c": 1.5}, "electron_density_of_states_mass_mₑ": 0.6, "effective_density_of_conduction_states_at_300_K_per_cm3": 1.2e+19, "conduction_bottom_at": "Γ", "distance_to_the_next_conduction_band_eV": 0.16, "hole_mass_mₑ": 1.8, "hole_masses_by_direction_mₑ": {"in the ab plane": 1.5, "along c": 3.5}, "hole_density_of_states_mass_mₑ": 3.1, "effective_density_of_valence_states_at_300_K_per_cm3": 1.4e+20, "valence_top_at": "R", "distance_to_the_next_valence_band_eV": 0.0}, "ground_state": {"method": "r²SCAN+rVV10", "program": "dft", "energy_above_hull_meV_per_atom": 89, "magnetic_order": "none"}, "notes_on_the_results": {"notes": ["With spin–orbit coupling the valence top is at Z, so the holes' masses may differ from these."]}, "run_times": {"this_property": ["r²SCAN+rVV10 single point with band energies, 2 runs (5 atoms, 54 k-points): 10 s (bands at 39 k-points) and 11 s (bands at 35 k-points) on 4 vCPUs (AMD EPYC).", "r²SCAN+rVV10 single point with band energies, 4 runs (5 atoms, 54 k-points): from 6 s (bands at 249 k-points) to 12 s (bands at 320 k-points) on 16 vCPUs, summing to 36 s.", "BoltzTraP2, band interpolation and Boltzmann transport (5 atoms, 5 bands, 488 irreducible k-points): 15 s on 4 vCPUs (AMD EPYC).", "Together these used 12 vCPU-minutes."]}}